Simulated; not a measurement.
{"series": "On GaF₃(01-12) at its fivefold site, one Ga atom takes one OH after another", "what_changes": "their number", "about": "These values are gathered from the members' own records, and the series may have further members that aren't given here. A pair of members is compared in the methods that have both. The methods disagree on it if two put it in opposite orders, each by more than any stated margin, and it's otherwise too close to tell if one is within that margin. Signs are counted likewise. A percentage is null where the mean size is within the margin. Agreement between methods doesn't show that they're right.", "quantities": [{"quantity": "the energy to take up the last ligand from its acid, in eV", "methods_and_checks": ["A model of a step in thermal atomic layer etching. Materials and reagents are varied systematically, so this pair needn't be a known or workable etch. Each value is the energy of its equation's right side less the left, so a large positive one is a very unfavourable step. What isn't in square brackets is a gas. Each gas is the one written molecule, though some would condense or form dimers, as those of Al and Ga do strongly. Plane-wave PAW DFT, with no zero-point terms. Learned potentials proposed the structures, r²SCAN+rVV10 converged them, and any other method is a single point on those. RPBE has no dispersion term, so can put a state that dispersion binds, as it does a large adsorbed molecule, far too high. This sort missed our check against the temperatures at which chlorosilanes and TiCl₄ begin to etch fluoride powders, which tests only an order. Over 17 cases, the energy of an atom's whole removal from one flat face in r²SCAN+rVV10 put 28 of 38 like pairs (74%) in the measured order, where the mark was 75% and chance gives 50%. Those cases rest on seven slabs, and no other ligand or sort of surface was tested. With two or more ligands on the atom, one search alone can miss a far lower form. "], "members": [{"member": "1", "note": "[surface] + H₂O → [Ga with 1 OH] + HF.", "r²SCAN+rVV10": -0.28, "HSE06-D3(BJ)": -0.33, "rev-vdW-DF2": -0.33, "RPBE": -0.17, "ωB97M-V": -0.32}, {"member": "2", "note": "[Ga with 1 OH] + H₂O → [Ga with 2 OH] + HF.", "r²SCAN+rVV10": -0.02, "HSE06-D3(BJ)": -0.07, "rev-vdW-DF2": -0.06, "RPBE": 0.06, "ωB97M-V": -0.05}, {"member": "3", "note": "[Ga with 2 OH] + H₂O → [Ga with 3 OH] + HF. With 3 OH, 1 OH lies under the surface, and no way there was calculated. So that state's energy isn't that of binding on top.", "r²SCAN+rVV10": 0.09, "HSE06-D3(BJ)": 0.06, "rev-vdW-DF2": 0.05, "RPBE": 0.28, "ωB97M-V": 0.05}], "agreement": {"margin": 0.03, "all methods but RPBE": {"on_each_member's_sign": {"agree": 2, "disagree": 0, "too_close_to_tell": 1}, "on_each_pair's_order": {"agree": 3, "disagree": 0}}, "all methods": {"on_each_member's_sign": {"agree": 2, "disagree": 1}, "on_each_pair's_order": {"agree": 3, "disagree": 0}}, "HSE06-D3(BJ) against r²SCAN+rVV10": {"on_each_member's_sign": {"agree": 2, "disagree": 0, "too_close_to_tell": 1}, "on_each_pair's_order": {"agree": 3, "disagree": 0}, "mean_difference": -0.0433, "mean_absolute_difference_as_percent_of_the_mean_size": 33.3, "mean_absolute_difference_in_changes_between_members_as_percent_of_their_mean_size": 5.4}, "rev-vdW-DF2 against r²SCAN+rVV10": {"on_each_member's_sign": {"agree": 2, "disagree": 0, "too_close_to_tell": 1}, "on_each_pair's_order": {"agree": 3, "disagree": 0}, "mean_difference": -0.0433, "mean_absolute_difference_as_percent_of_the_mean_size": 33.3, "mean_absolute_difference_in_changes_between_members_as_percent_of_their_mean_size": 2.7}, "ωB97M-V against r²SCAN+rVV10": {"on_each_member's_sign": {"agree": 2, "disagree": 0, "too_close_to_tell": 1}, "on_each_pair's_order": {"agree": 3, "disagree": 0}, "mean_difference": -0.0367, "mean_absolute_difference_as_percent_of_the_mean_size": 28.2, "mean_absolute_difference_in_changes_between_members_as_percent_of_their_mean_size": 2.7}, "RPBE against r²SCAN+rVV10": {"on_each_member's_sign": {"agree": 2, "disagree": 0, "too_close_to_tell": 1}, "on_each_pair's_order": {"agree": 3, "disagree": 0}, "mean_difference": 0.127, "mean_absolute_difference_as_percent_of_the_mean_size": 97.4, "mean_absolute_difference_in_changes_between_members_as_percent_of_their_mean_size": 29.7}}}, {"quantity": "the energy for the atom to leave with its ligands, in eV", "methods_and_checks": ["A model of a step in thermal atomic layer etching. Materials and reagents are varied systematically, so this pair needn't be a known or workable etch. Each value is the energy of its equation's right side less the left, so a large positive one is a very unfavourable step. What isn't in square brackets is a gas. Each gas is the one written molecule, though some would condense or form dimers, as those of Al and Ga do strongly. Plane-wave PAW DFT, with no zero-point terms. Learned potentials proposed the structures, r²SCAN+rVV10 converged them, and any other method is a single point on those. RPBE has no dispersion term, so can put a state that dispersion binds, as it does a large adsorbed molecule, far too high. This sort missed our check against the temperatures at which chlorosilanes and TiCl₄ begin to etch fluoride powders, which tests only an order. Over 17 cases, the energy of an atom's whole removal from one flat face in r²SCAN+rVV10 put 28 of 38 like pairs (74%) in the measured order, where the mark was 75% and chance gives 50%. Those cases rest on seven slabs, and no other ligand or sort of surface was tested. With two or more ligands on the atom, one search alone can miss a far lower form. "], "members": [{"member": "1", "note": "[Ga with 1 OH] → [vacancy] + GaF₂(OH). In r²SCAN+rVV10 the vacancy can heal by 1.1 eV.", "r²SCAN+rVV10": 5.21, "HSE06-D3(BJ)": 4.71, "rev-vdW-DF2": 4.21, "RPBE": 2.63, "ωB97M-V": 5.02}, {"member": "2", "note": "[Ga with 2 OH] → [vacancy] + GaF(OH)₂. In r²SCAN+rVV10 the vacancy can heal by 1.1 eV.", "r²SCAN+rVV10": 5.45, "HSE06-D3(BJ)": 4.98, "rev-vdW-DF2": 4.47, "RPBE": 2.79, "ωB97M-V": 5.29}, {"member": "3", "note": "[Ga with 3 OH] → [vacancy] + Ga(OH)₃. With 3 OH, 1 OH lies under the surface, and no way there was calculated. So that state's energy isn't that of binding on top. In r²SCAN+rVV10 the vacancy can heal by 1.1 eV.", "r²SCAN+rVV10": 5.65, "HSE06-D3(BJ)": 5.18, "rev-vdW-DF2": 4.69, "RPBE": 2.82, "ωB97M-V": 5.51}], "agreement": {"margin": 0.03, "all methods but RPBE": {"on_each_member's_sign": {"agree": 3, "disagree": 0}, "on_each_pair's_order": {"agree": 3, "disagree": 0}}, "all methods": {"on_each_member's_sign": {"agree": 3, "disagree": 0}, "on_each_pair's_order": {"agree": 2, "disagree": 0, "too_close_to_tell": 1}}, "HSE06-D3(BJ) against r²SCAN+rVV10": {"on_each_member's_sign": {"agree": 3, "disagree": 0}, "on_each_pair's_order": {"agree": 3, "disagree": 0}, "mean_difference": -0.48, "mean_absolute_difference_as_percent_of_the_mean_size": 8.8, "mean_absolute_difference_in_changes_between_members_as_percent_of_their_mean_size": 6.8}, "rev-vdW-DF2 against r²SCAN+rVV10": {"on_each_member's_sign": {"agree": 3, "disagree": 0}, "on_each_pair's_order": {"agree": 3, "disagree": 0}, "mean_difference": -0.98, "mean_absolute_difference_as_percent_of_the_mean_size": 18.0, "mean_absolute_difference_in_changes_between_members_as_percent_of_their_mean_size": 9.1}, "ωB97M-V against r²SCAN+rVV10": {"on_each_member's_sign": {"agree": 3, "disagree": 0}, "on_each_pair's_order": {"agree": 3, "disagree": 0}, "mean_difference": -0.163, "mean_absolute_difference_as_percent_of_the_mean_size": 3.0, "mean_absolute_difference_in_changes_between_members_as_percent_of_their_mean_size": 11.4}, "RPBE against r²SCAN+rVV10": {"on_each_member's_sign": {"agree": 3, "disagree": 0}, "on_each_pair's_order": {"agree": 2, "disagree": 0, "too_close_to_tell": 1}, "mean_difference": -2.69, "mean_absolute_difference_as_percent_of_the_mean_size": 49.5, "mean_absolute_difference_in_changes_between_members_as_percent_of_their_mean_size": 56.8}}}, {"quantity": "the energy of the whole removal from this site, in eV", "methods_and_checks": ["A model of a step in thermal atomic layer etching. Materials and reagents are varied systematically, so this pair needn't be a known or workable etch. Each value is the energy of its equation's right side less the left, so a large positive one is a very unfavourable step. What isn't in square brackets is a gas. Each gas is the one written molecule, though some would condense or form dimers, as those of Al and Ga do strongly. Plane-wave PAW DFT, with no zero-point terms. Learned potentials proposed the structures, r²SCAN+rVV10 converged them, and any other method is a single point on those. RPBE has no dispersion term, so can put a state that dispersion binds, as it does a large adsorbed molecule, far too high. This sort missed our check against the temperatures at which chlorosilanes and TiCl₄ begin to etch fluoride powders, which tests only an order. Over 17 cases, the energy of an atom's whole removal from one flat face in r²SCAN+rVV10 put 28 of 38 like pairs (74%) in the measured order, where the mark was 75% and chance gives 50%. Those cases rest on seven slabs, and no other ligand or sort of surface was tested. With two or more ligands on the atom, one search alone can miss a far lower form. "], "members": [{"member": "1", "note": "[surface] + H₂O → [vacancy] + GaF₂(OH) + HF. In r²SCAN+rVV10 the vacancy can heal by 1.1 eV.", "r²SCAN+rVV10": 4.93, "HSE06-D3(BJ)": 4.38, "rev-vdW-DF2": 3.88, "RPBE": 2.46, "ωB97M-V": 4.71}, {"member": "2", "note": "[surface] + 2 H₂O → [vacancy] + GaF(OH)₂ + 2 HF. In r²SCAN+rVV10 the vacancy can heal by 1.1 eV.", "r²SCAN+rVV10": 5.14, "HSE06-D3(BJ)": 4.58, "rev-vdW-DF2": 4.07, "RPBE": 2.69, "ωB97M-V": 4.92}, {"member": "3", "note": "[surface] + 3 H₂O → [vacancy] + Ga(OH)₃ + 3 HF. In r²SCAN+rVV10 the vacancy can heal by 1.1 eV.", "r²SCAN+rVV10": 5.44, "HSE06-D3(BJ)": 4.84, "rev-vdW-DF2": 4.35, "RPBE": 3.0, "ωB97M-V": 5.19}], "agreement": {"margin": 0.03, "all methods but RPBE": {"on_each_member's_sign": {"agree": 3, "disagree": 0}, "on_each_pair's_order": {"agree": 3, "disagree": 0}}, "all methods": {"on_each_member's_sign": {"agree": 3, "disagree": 0}, "on_each_pair's_order": {"agree": 3, "disagree": 0}}, "HSE06-D3(BJ) against r²SCAN+rVV10": {"on_each_member's_sign": {"agree": 3, "disagree": 0}, "on_each_pair's_order": {"agree": 3, "disagree": 0}, "mean_difference": -0.57, "mean_absolute_difference_as_percent_of_the_mean_size": 11.0, "mean_absolute_difference_in_changes_between_members_as_percent_of_their_mean_size": 9.8}, "rev-vdW-DF2 against r²SCAN+rVV10": {"on_each_member's_sign": {"agree": 3, "disagree": 0}, "on_each_pair's_order": {"agree": 3, "disagree": 0}, "mean_difference": -1.07, "mean_absolute_difference_as_percent_of_the_mean_size": 20.7, "mean_absolute_difference_in_changes_between_members_as_percent_of_their_mean_size": 7.8}, "ωB97M-V against r²SCAN+rVV10": {"on_each_member's_sign": {"agree": 3, "disagree": 0}, "on_each_pair's_order": {"agree": 3, "disagree": 0}, "mean_difference": -0.23, "mean_absolute_difference_as_percent_of_the_mean_size": 4.4, "mean_absolute_difference_in_changes_between_members_as_percent_of_their_mean_size": 5.9}, "RPBE against r²SCAN+rVV10": {"on_each_member's_sign": {"agree": 3, "disagree": 0}, "on_each_pair's_order": {"agree": 3, "disagree": 0}, "mean_difference": -2.45, "mean_absolute_difference_as_percent_of_the_mean_size": 47.5, "mean_absolute_difference_in_changes_between_members_as_percent_of_their_mean_size": 5.9}}}, {"quantity": "the energy of the whole removal from the bulk crystal, in eV", "methods_and_checks": ["A model of a step in thermal atomic layer etching. Materials and reagents are varied systematically, so this pair needn't be a known or workable etch. Each value is the energy of its equation's right side less the left, so a large positive one is a very unfavourable step. What isn't in square brackets is a gas. Each gas is the one written molecule, though some would condense or form dimers, as those of Al and Ga do strongly. Plane-wave PAW DFT, with no zero-point terms. Learned potentials proposed the structures, r²SCAN+rVV10 converged them, and any other method is a single point on those. RPBE has no dispersion term, so can put a state that dispersion binds, as it does a large adsorbed molecule, far too high. This sort missed our check against the temperatures at which chlorosilanes and TiCl₄ begin to etch fluoride powders, which tests only an order. Over 17 cases, the energy of an atom's whole removal from one flat face in r²SCAN+rVV10 put 28 of 38 like pairs (74%) in the measured order, where the mark was 75% and chance gives 50%. Those cases rest on seven slabs, and no other ligand or sort of surface was tested. With two or more ligands on the atom, one search alone can miss a far lower form. "], "members": [{"member": "1", "note": "[Ga's share of the crystal] + H₂O → GaF₂(OH) + HF.", "r²SCAN+rVV10": 3.1, "HSE06-D3(BJ)": 2.68, "rev-vdW-DF2": 2.36, "RPBE": 1.32, "ωB97M-V": 2.91}, {"member": "2", "note": "[Ga's share of the crystal] + 2 H₂O → GaF(OH)₂ + 2 HF.", "r²SCAN+rVV10": 3.31, "HSE06-D3(BJ)": 2.88, "rev-vdW-DF2": 2.55, "RPBE": 1.55, "ωB97M-V": 3.12}, {"member": "3", "note": "[Ga's share of the crystal] + 3 H₂O → Ga(OH)₃ + 3 HF.", "r²SCAN+rVV10": 3.61, "HSE06-D3(BJ)": 3.14, "rev-vdW-DF2": 2.83, "RPBE": 1.86, "ωB97M-V": 3.4}], "agreement": {"margin": 0.03, "all methods but RPBE": {"on_each_member's_sign": {"agree": 3, "disagree": 0}, "on_each_pair's_order": {"agree": 3, "disagree": 0}}, "all methods": {"on_each_member's_sign": {"agree": 3, "disagree": 0}, "on_each_pair's_order": {"agree": 3, "disagree": 0}}, "HSE06-D3(BJ) against r²SCAN+rVV10": {"on_each_member's_sign": {"agree": 3, "disagree": 0}, "on_each_pair's_order": {"agree": 3, "disagree": 0}, "mean_difference": -0.44, "mean_absolute_difference_as_percent_of_the_mean_size": 13.2, "mean_absolute_difference_in_changes_between_members_as_percent_of_their_mean_size": 9.8}, "rev-vdW-DF2 against r²SCAN+rVV10": {"on_each_member's_sign": {"agree": 3, "disagree": 0}, "on_each_pair's_order": {"agree": 3, "disagree": 0}, "mean_difference": -0.76, "mean_absolute_difference_as_percent_of_the_mean_size": 22.8, "mean_absolute_difference_in_changes_between_members_as_percent_of_their_mean_size": 7.8}, "ωB97M-V against r²SCAN+rVV10": {"on_each_member's_sign": {"agree": 3, "disagree": 0}, "on_each_pair's_order": {"agree": 3, "disagree": 0}, "mean_difference": -0.197, "mean_absolute_difference_as_percent_of_the_mean_size": 5.9, "mean_absolute_difference_in_changes_between_members_as_percent_of_their_mean_size": 3.9}, "RPBE against r²SCAN+rVV10": {"on_each_member's_sign": {"agree": 3, "disagree": 0}, "on_each_pair's_order": {"agree": 3, "disagree": 0}, "mean_difference": -1.76, "mean_absolute_difference_as_percent_of_the_mean_size": 52.8, "mean_absolute_difference_in_changes_between_members_as_percent_of_their_mean_size": 5.9}}}]}